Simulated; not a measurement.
{"formula": "C14H10Br2Cu2N4", "space_group": "C2/c", "property": "point defect", "of": {"defect": "H vacancy", "site": ["H", "8f", -0.0045, 0.0185, 0.884]}, "method": {"name": "r²SCAN+rVV10 supercell at one k-point, searched from several starting structures in PBEsol, corrected for its size, and set against HSE06's band edges", "program": "VASP 6.6.1, with our DFT code for the band edges and the permittivity, and pydefect 0.10.1 for the correction"}, "notes": ["Charges from +3 to −1 were calculated, in a supercell of 128 atoms whose images lie 10.6 Å apart. There, at one mean-value k-point, away from Γ, VASP relaxed eleven defect structures with PBEsol, and then, with r²SCAN+rVV10, the best at each charge that the defect held. A relaxation stops, often at its first step in the second functional, once it is predicted to gain under 4 meV more in the first or 8 meV in the second, and that gain is counted. One that runs out of steps may have up to 50 meV left. The size correction (after Kumagai and Oba) uses a static permittivity of 3.6 to 6.6 by axis. Of three sites it is on the one that is lowest at a charge of +1, by 0.32 and 0.57 eV in PBEsol. Its other charges were started only there, and on another site its levels may differ. Of the five sites that H has, only three were calculated.", "The remaining notes are on the crystal's structure and ground state.", "r²SCAN binds monovalent Cu in halides too weakly against divalent Cu and the metal, by 0.3 to 0.5 eV for each Cu atom in our tests against measurement. So it makes the real CuCl, CuBr and CuI unstable, and halides with less Cu too stable.", "r²SCAN+rVV10 puts Cu's and Ag's filled d levels too high, so such a compound's gap is typically 0.6 to 1.1 eV too narrow, and can close."], "caution": "Some of these results are doubtful; see the notes after them.", "values": {"stable_charges": null, "transition_levels": null, "formation_energy_with_fermi_level_at_valence_band_top_eV": null, "formation_energy_with_fermi_level_in_mid_gap_eV": null}, "structure": {"cell": {"a": 10.616, "b": 16.894, "c": 9.164, "beta": 112.8}, "sites": [["Cu", "8f", 0.02, 0.1578, 0.1233], ["C", "8f", 0.0017, 0.0735, 0.8263], ["C", "8f", 0.0206, 0.2098, 0.8331], ["C", "8f", 0.0727, 0.2777, 0.9394], ["C", "8f", 0.1266, 0.3252, 0.1937], ["C", "8f", 0.1272, 0.3452, 0.8986], ["C", "8f", 0.1727, 0.3963, 0.1576], ["C", "8f", 0.1733, 0.4062, 0.0072], ["N", "8f", 0.0194, 0.1408, 0.9076], ["N", "8f", 0.0735, 0.268, 0.0862], ["H", "8f", -0.0045, 0.0185, 0.884], ["H", "8f", 0.1308, 0.3131, 0.3117], ["H", "8f", 0.1349, 0.3496, 0.7846], ["H", "8f", 0.2095, 0.4423, 0.2465], ["H", "8f", 0.2132, 0.4601, 0.9774], ["Br", "8f", 0.1952, 0.1108, 0.3757]], "relaxed_in": "r²SCAN+rVV10", "starting_structure": "a measured one from the Crystallography Open Database"}, "ground_state": {"method": "r²SCAN+rVV10", "program": "our DFT code", "energy_above_hull_meV_per_atom": 246, "magnetic_order": "none"}, "notes_on_the_results": {"notes": ["The band edges are HSE06's, by our DFT code, 1.7 eV apart. Aligned by the mean electrostatic potential, HSE06's valence-band top lies 0.71 eV below r²SCAN+rVV10's, and its conduction-band bottom 0.24 eV above r²SCAN+rVV10's, whose gap is 0.77 eV with the supercell's settings. Unless it is said below, a deep level stays put while those edges move, so its depth changes by that edge's shift.", "The defect's levels aren't settled, since at a charge of +2 a run didn't finish or didn't settle.", "The study goes on without counting those runs of the defect, so none of the numbers below is settled. That leaves no calculated state at a charge of +2, though one there may be stable. It may lie far lower, so any formation energy below may be far too high, and any charge beyond those that were calculated is a guess. As the Fermi level rises through the gap, the defect's charge goes from 0 to −1. (0/−1) lies 1.38 eV above the valence-band top and 0.33 eV below the conduction-band bottom.", "At a charge of 0, with one unpaired electron and 57% of the atoms' spin on one C and one Cu, its nearest C (at first 1.08 Å away) moves about 0.05 Å inwards. At a charge of −1, its nearest C (at first 1.08 Å away) moves about 0.15 Å inwards.", "Formation energy, not settled: 1.79 eV with the Fermi level in mid-gap (1.79 eV at the valence-band top and 1.46 eV at the conduction-band bottom), with a chemical potential, counted from the element at 0 K, of −0.58 eV for H, in equilibrium with elemental C and solid C₃H₆N₆. By these energies the crystal can't form from Br₂, H₂ and N₂ at 1000 K and 1 bar (−1.08 eV for Br, −0.71 eV for H and −1.03 eV for N), so, of the growths that its competing phases allow, the one that needs the least of those gases is taken, whether or not it is the best. Under the conditions that favour it least, it costs 0.13 eV more. These energies put the crystal 246 meV per atom above its competing phases of other formulas, so it is taken as level with them, which narrows the chemical potentials' range or fixes them.", "At a charge of −1 the defect can capture a hole from the valence-band top, which frees 1.38 eV. Its luminescence isn't settled, since its levels aren't, so these numbers are only for information. The atoms then move, by 1.9 amu^½ Å in mass-weighted distance, and give 0.17 eV to phonons, so the emission peaks at 1.21 eV. Of that relaxation, 0.04 eV is the correction for the cell's size, mostly for the ions' polarisation beyond it. The motion and its forces are only those within the cell. By the forces that set off that motion, the phonons' mean energy is 84 meV, and so the Huang–Rhys factor is 2.1. That makes the band 0.28 eV wide at half its height in the cold, and 0.30 eV at 300 K. The two states' parabolas cross 2.1 eV up, which is the classical barrier to capture without light. Any error in HSE06's gap passes into these energies.", "At a charge of +2 at least one starting structure didn't settle, or rearranged the whole cell, and is left out."], "on_the_method": {"known_error": "This sort of defect wasn't checked systematically, but donors' levels deeper than 0.1 eV were 0.4 eV from measured ones on average, and anion vacancies' 0.6 eV; formation energies were 0.5 eV off for Schottky and Frenkel pairs, nearly all in halides, and a like calculation of neutral oxygen vacancies was 0.8 eV off."}}, "run_times": {"this_property": ["Our DFT code, r²SCAN single point, 2 runs (64 atoms): 14 s (18 k-points) and 19 s (60 k-points) on 16 vCPUs (AMD EPYC).", "Our DFT code, r²SCAN single point with band energies, 3 runs (64 atoms): from 16 s (36 k-points, bands at 6 k-points) to 35 s (36 k-points, bands at 72 k-points) on 16 vCPUs, summing to 73 s.", "Our DFT code, HSE06 single point with band energies (64 atoms, 18 k-points, bands at 1 k-point): 6.3 min on 32 vCPUs (Intel Xeon).", "Our DFT code, r²SCAN DFPT Γ-point phonons, permittivity and Born charges with their ground state (64 atoms, 60 k-points, further k-points of its own for the field's response): 34 min on 16 vCPUs (Intel Xeon).", "pydefect, finite-size charge corrections, 10 runs: 2 to 5 s each on 4 vCPUs, summing to 29 s.", "Its runs, timed or not, include those on the perfect crystal, and any on an element, but not those behind its hull of competing phases."]}}